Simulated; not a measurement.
{"formula": "SbS2", "space_group": "C2/m", "property": "band gap under pressure", "method": {"name": "r²SCAN+rVV10, from cells of slightly less and more volume with the shape and atoms relaxed, at 0 K", "program": "dft", "known_error": "In our tests of r²SCAN on nine mostly stiff crystals without moments, the gap's dE/d ln V was on average 1.0 eV from the measured one and its dE/dP 7 meV per GPa, though a soft crystal's error per GPa can be many times that."}, "notes": ["Its molecules, chains or layers are only weakly bound to one another, so the modulus, and any slope per GPa, is rough.", "The slopes leave out spin–orbit coupling, which can change them.", "The remaining notes are on the crystal's structure and ground state.", "The gap in r²SCAN+rVV10 is typically 20 to 30% too narrow, by our tests."], "structure": {"cell": {"a": 15.302, "b": 3.91, "c": 11.586, "beta": 124.03}, "sites": [["Sb", "4i", 0.1174, 0, 0.4148], ["Sb", "4i", 0.1868, 0, 0.0783], ["S", "4i", 0.168, 0, 0.8527], ["S", "4i", 0.2874, 0, 0.6442], ["S", "4i", 0.4187, 0, 0.4486], ["S", "4i", 0.4686, 0, 0.0597]], "relaxed_in": "r²SCAN+rVV10", "starting_structure": "a calculated one from the Open Quantum Materials Database"}, "values": {"gap_slope_with_pressure_meV_per_GPa": -93.0, "gap_slope_with_log_volume_eV": 2.34, "least_direct_gap_slope_with_log_volume_eV": 2.19, "hydrostatic_bulk_modulus_GPa": 25.2}, "ground_state": {"method": "r²SCAN+rVV10", "program": "dft", "energy_above_hull_meV_per_atom": 7, "band_gap_eV": 1.3, "band_gap_with_spin_orbit_eV": 1.27, "magnetic_order": "none"}, "notes_on_the_results": {"notes": ["With 2% less and more volume (steps of 0.02 in ln V), and the shape and atoms relaxed, the pressure changes by +0.55 and −0.46 GPa, which is a bulk modulus of 25.2 GPa. Each 1% of volume changes a by 0.03%, b by 0.13% and c by 0.55%, and the angles too.", "The r²SCAN+rVV10 gap changes by −45 meV when squeezed and by +48 meV when stretched, so dE/d ln V is 2.34 eV and dE/dP is −93.0 meV per GPa.", "The least direct gap changes by −46 meV when squeezed and by +42 meV when stretched, so its dE/d ln V is 2.19 eV and its dE/dP is −87.1 meV per GPa."]}, "run_times": {"this_property": ["r²SCAN+rVV10 relaxation in a fixed cell, 7 runs (12 atoms, 144 k-points): from 11 s (3 steps) to 24 s (6 steps) on 16 vCPUs (AMD EPYC), summing to 2.1 min.", "r²SCAN+rVV10 single point with band energies, 3 runs (12 atoms, 36 k-points): from 5 s to 8 s (both of those: bands at 62 k-points) on 16 vCPUs (AMD EPYC), summing to 20 s.", "Together these used 39 vCPU-minutes."]}}